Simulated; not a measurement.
{"step": "Al(CH3CH(CH2)CH3)2Cl* → Al(CH3CH(CH2)CH3)Cl* + CH3CH(CH2)CH3*", "abbreviations": {"CH3CH(CH2)CH3": "isobutyl, C4H9"}, "face": "NiAl(110)", "about": "Part of a network of reactions for the thermal atomic layer deposition of NiAl on itself. The slab was cut from the crystal at rev-vdW-DF2's lattice (a = 2.881 Å), and is 6.2 Å thick, with its lowest 50% of atoms held and Al and Ni outermost. In rev-vdW-DF2 it had the lowest surface energy of 8 endings of 5 low-index faces that aren't polar, each in its smallest cell, at chemical potentials midway between those of the film's equilibria with its two neighbouring solids. In rev-vdW-DF2's tests of this slab with Cl, CO and an adatom, a finer k-mesh than the energies' moved an energy of adsorption by up to 0.02 eV (1.2%), a wider cell (where the site was the same) by 0.01 eV (1.1%), and more held layers by 0.04 eV (2.9%), where the percentages are of those energies' mean size.", "method": "Plane-wave PAW DFT in our DFT code. rev-vdW-DF2 made the structures and vibrations, from starts that learned potentials proposed, and r²SCAN+rVV10, optB88-vdW and RPBE are single points on those structures. optB88-vdW is close kin to rev-vdW-DF2, so their agreement shows little, and RPBE has no dispersion, so it binds large fragments too weakly. A star marks what is adsorbed. Each fragment is alone in its cell on a clean face, where a film that grows is crowded and rough. Energies are electronic, with no zero-point energy unless they say so. The slab is Al56Ni56, with its lowest 56 atoms held, in a cell of 1.64 nm² by 25 Å, with a dipole correction. Its k-mesh is 2×2 shifted for structures and 3×3 for energies, which are extrapolated from a Gaussian smearing of 0.2 eV. Each energy had a search for lower electronic states. rev-vdW-DF2's also tested for a magnet, and the other methods have spin only where it found one. Wavenumbers are with the slab held still, so by the reduced mass the stretch of a bond to one of its atoms is too low, by up to about half where that atom is much the lighter. Reactants and products are each at their lowest found, and apart, from runs that aren't among those timed here. Free molecules and solids were relaxed in rev-vdW-DF2 too, in cells and meshes of their own, and each method has one cutoff for them and the slab. Atoms count as bonded within 1.22 times the sum of their covalent radii plus 0.1 Å, and hollows of different stacking aren't told apart.", "search": "The learned potential PET-MAD began 18 scans and 40 guesses with the bonds half made, and refined the lowest, which it also tried at 24 other places. Another learned potential climbed from 32 copies of the lowest tops. DFT tried 5 of the lowest paths, and a lower one may exist. Moves between sites and conformers are taken to be faster than the step. One calculator jumped between all these structures, which is the likely cause of any warning on its trajectory's energy.", "known_errors": ["Against 15 barriers of small molecules on Ru, Rh, Ir and NiAl, derived from measurements (three are those of functionals that match molecular beams, one of them RPBE), the mean absolute error was 0.41 eV (46% of the mean size) in rev-vdW-DF2, 0.50 (55%) in r²SCAN+rVV10, 0.35 (39%) in optB88-vdW and 0.16 (18%) in RPBE. On average rev-vdW-DF2 put the 7 from the gas 0.56 eV (77%) too low, the 5 splittings on the surface 0.29 eV (31%) too low and the 3 recombinations 0.28 eV (22%) too high. In rev-vdW-DF2, 29 differences between them of over 0.2 eV (0.87 on average) were 58% off, and 86% had the right sign. So rev-vdW-DF2 missed our pass mark (0.2 eV and 25%, with differences under 50% off and 85% right in sign). RPBE met it. Trends between faces are barely tested. No measured case had a halogen, a precursor or a large ligand, or was on Mo or a silicide.", "In all 26 whole reactions that were checked against tabulated enthalpies (of metal halides, carbonyls and RuO₄), all four methods put the way from the gaseous precursor to the film too far uphill, by a mean 1.6 to 1.9 eV a molecule (47% to 57% of the mean size). Their spread doesn't show this error, and how it's shared among the steps is unknown.", "A random 162 steps were searched again on PET-MAD alone, about three times as hard and from another seed. In rev-vdW-DF2 its top was over 0.1 eV lower (about 14% of a typical barrier) in 24, and that much higher in 11. Only 10 of the lower ones were converged saddles that lead to the products, and those were at most 0.5 eV lower.", "As a test of the program alone, VASP made r²SCAN+rVV10 single points on the same structures for 1099 steps of smaller fragments without spin. Its barriers differed from our DFT code's by a mean 0.004 eV (0.6% of their mean size), and by at most 0.03."], "outcome": "The top is a saddle that was converged on DFT's forces, with a negative curvature along its mode. DFT relaxations from its two sides gave the structures before and after it. Those could stop at 0.05 eV/Å, so either may be a shelf and no true minimum.", "top_above_the_reactants_eV": {"rev-vdW-DF2": 0.28, "r²SCAN+rVV10": 0.27, "optB88-vdW": 0.3, "RPBE": 0.27, "range": "0.03 eV, 11% of their mean size (0.03 eV without RPBE)"}, "top_above_the_free_molecule_eV": {"rev-vdW-DF2": -1.26, "r²SCAN+rVV10": -1.39, "optB88-vdW": -1.36, "RPBE": 0.37, "range": "1.76 eV, 161% of their mean size (0.13 eV without RPBE)", "signs": "differ, but only by RPBE's"}, "reaction_energy_eV": {"rev-vdW-DF2": 0.11, "r²SCAN+rVV10": -0.02, "optB88-vdW": 0.21, "RPBE": -0.02, "range": "0.23 eV, of values near zero (0.23 eV without RPBE)", "signs": "too near zero to tell"}, "rates": {"about": "By transition-state theory, at kT/h over the highest in free energy of the top and the two sides, with no tunnelling, diffusion or count of equivalent paths. Where two fragments meet, a constant is per site, and is to be multiplied by both coverages. The adsorbate's atoms vibrate harmonically on a rigid slab, with imaginary modes and those under 50 cm⁻¹ raised to that, which understates the entropy of what is loosely bound.", "°C": [200, 300, 400], "forward": {"rev-vdW-DF2_zero_point_change_to_the_top_eV": 0.0, "rev-vdW-DF2_prefactor_over_the_top_at_300_°C_per_s": "3.3e+12", "log10_rate_constant_per_s": {"rev-vdW-DF2": [9.5, 10.0, 10.4], "r²SCAN+rVV10": [9.6, 10.1, 10.5], "optB88-vdW": [9.3, 9.8, 10.3], "RPBE": [9.5, 10.1, 10.5], "range": [0.3, 0.3, 0.2], "range_without_RPBE": [0.3, 0.3, 0.2]}}, "backward": {"rev-vdW-DF2_zero_point_change_to_the_top_eV": 0.0, "rev-vdW-DF2_prefactor_over_the_top_at_300_°C_per_s": "7.7e+11", "log10_rate_constant_per_s": {"rev-vdW-DF2": [10.0, 10.4, 10.6], "r²SCAN+rVV10": [8.8, 9.3, 9.7], "optB88-vdW": [10.9, 11.1, 11.2], "RPBE": [8.7, 9.3, 9.7], "range": [2.2, 1.8, 1.5], "range_without_RPBE": [2.1, 1.8, 1.5]}}, "from_the_gas": {"about": "Of an ideal gas that is trapped at every collision, and then either leaves or takes this step, on 15 sites a nm².", "collisions_per_site_and_s_at_10_Pa": [6100.0, 5500.0, 5100.0], "log10_chance_per_collision": {"rev-vdW-DF2": [0.0, 0.0, 0.0], "r²SCAN+rVV10": [0.0, 0.0, 0.0], "optB88-vdW": [0.0, 0.0, 0.0], "RPBE": [-10.3, -9.5, -8.9], "range": [10.3, 9.5, 8.9], "range_without_RPBE": [0.0, 0.0, 0.0]}}}, "in_rev-vdW-DF2": {"apart": {"Al(CH3CH(CH2)CH3)2Cl*": "Al to 1 Al and 1 Ni; Cl to 1 Al", "Al(CH3CH(CH2)CH3)Cl*": "Al to 2 Al and 2 Ni; Cl to 1 Al", "CH3CH(CH2)CH3*": "C to 1 Al and 1 Ni"}, "along_the_path": {"before": {"eV_against_the_top_on_the_structures_mesh": -0.04, "parting_Al1–C15_Å": 2.22, "bonded": "Al to 2 Al and 1 Ni; C to 1 Al; Cl to 1 Al"}, "top": {"eV_against_the_top_on_the_structures_mesh": 0.0, "parting_Al1–C15_Å": 2.83, "bonded": "Al to 2 Al and 1 Ni; C to 1 Al; Cl to 1 Al"}, "after": {"eV_against_the_top_on_the_structures_mesh": -0.12, "parting_Al1–C15_Å": 3.98, "bonded": "Al to 2 Al and 2 Ni; C to 1 Al; Cl to 1 Al"}}, "at_the_top": {"bonds_to_the_slab_Å": {"Al1–Ni(s)": [2.29], "Al1–Al(s)": [3.03, 3.05], "C15–Al(s)": [2.08], "Cl28–Al(s)": [2.57]}, "own_bonds_Å": {"Al1–C2": 1.97, "C2–C5": 1.54, "C5–C7": 1.53, "C5–C11": 1.53, "C15–C18": 1.54, "C18–C20": 1.52, "C18–C24": 1.53, "Al1–Cl28": 2.26}, "bader_charge_e": -0.27, "bader_charges_e": {"Al1": 2.01, "C2": -0.68, "C5": 0.08, "C7": 0.03, "C11": 0.01, "C15": -0.63, "C18": 0.07, "C20": 0.01, "C24": 0.02, "Cl28": -0.85}, "work_function_eV": {"clean": 4.87, "with_it": 4.59}, "d_band_centre_of_the_bonded_atoms_when_clean_eV": -1.54, "largest_move_of_a_slab_atom_Å": 0.32, "wavenumbers_cm-1": "44i 18 34 40 55 68 74 85 97 110 118 136 155 191 199 231 238 256 268 299 345 356 364 381 393 423 505 578 608 649 794 804 889 892 928 933 939 939 991 993 1037 1047 1136 1144 1147 1160 1175 1191 1276 1290 1295 1296 1342 1345 1349 1362 1365 1381 1420 1426 1429 1435 1441 1444 1446 1450 2716 2757 2818 2887 2895 2904 2918 2920 2928 2936 2960 2980 2984 2988 2989 2992 2993 3001", "structure_Å": "Al1 0.00 0.00 2.06; C2 -0.46 1.13 3.62; H3 -1.53 0.91 3.77; H4 0.05 0.75 4.52; C5 -0.23 2.64 3.47; H6 -0.54 2.95 2.44; C7 -1.12 3.45 4.43; H8 -0.97 4.53 4.28; H9 -0.87 3.21 5.47; H10 -2.18 3.22 4.27; C11 1.24 3.01 3.64; H12 1.39 4.09 3.50; H13 1.88 2.49 2.91; H14 1.59 2.74 4.64; C15 2.79 -0.38 2.36; H16 1.95 -0.40 3.09; H17 3.16 0.67 2.40; C18 3.87 -1.33 2.91; H19 4.62 -1.49 2.10; C20 3.30 -2.69 3.29; H21 4.09 -3.39 3.60; H22 2.76 -3.15 2.44; H23 2.58 -2.59 4.12; C24 4.62 -0.69 4.08; H25 5.41 -1.37 4.46; H26 5.10 0.25 3.78; H27 3.93 -0.48 4.92; Cl28 -0.25 -2.18 2.63; Al(s) 2.43 -0.60 0.32; Al(s) 0.08 -2.29 0.08; Ni(s) 0.06 0.26 -0.21"}}, "notes": ["Whatever has over nine atoms other than H is in a wider cell than the rest. Each energy is taken against its own cell's clean slab.", "No barrier was sought between the gas and its adsorbed state."], "run_times": ["a search for a fragment's poses with the learned potential PET-MAD (140 atoms): 1,385 s on 16 vCPUs (Intel Xeon).", "a search for a step's saddles with the learned potential PET-MAD (140 atoms): 2,466 s on 16 vCPUs (Intel Xeon).", "rev-vdW-DF2 search for a saddle and its ends in our DFT code, with the learned potential PET-MAD choosing the steps, 2 runs (140 atoms): 1,536 to 3,615 s each on 16 vCPUs (Intel Xeon).", "rev-vdW-DF2 relaxation of a slab in our DFT code (112 atoms): 39 s on 16 vCPUs (AMD EPYC).", "rev-vdW-DF2 single point on a slab in our DFT code, with a search for lower electronic states, 3 runs (112 to 140 atoms): 30 to 698 s each on 16 vCPUs (AMD EPYC, Intel Xeon).", "r²SCAN+rVV10 single point on a slab in our DFT code, with a search for lower electronic states, 2 runs (112 to 140 atoms): 181 to 309 s each on 16 vCPUs (AMD EPYC).", "optB88-vdW single point on a slab in our DFT code, with a search for lower electronic states, 2 runs (112 to 140 atoms): 49 to 97 s each on 16 vCPUs (AMD EPYC).", "RPBE single point on a slab in our DFT code, with a search for lower electronic states, 2 runs (112 to 140 atoms): 39 to 193 s each on 16 vCPUs (AMD EPYC, Intel Xeon).", "searches for saddles and their ends with a learned potential, and not DFT (140 atoms): 27 s on one shared H100.", "rev-vdW-DF2 force constants of an adsorbate by finite differences in our DFT code, 5 runs (140 atoms): 732 to 1,344 s each on 16 vCPUs (AMD EPYC, Intel Xeon)."]}